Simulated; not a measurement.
{"material": "amorphous PTaO₅ on monolayer WSe₂", "family": "amorphous insulators on monolayer channels", "design": {"channel": "WSe2", "host": "P", "guest": "Ta", "share": 0.5, "nitrogen": 0}, "what": "one periodic stack of amorphous PTaO₅ and monolayer WSe₂, with two interfaces", "formula": "Ta18W12H8O94P18Se24", "method": "A stack is periodic, with one perfect trigonal prismatic sheet of 12 formula units between the two faces of a film of the insulator. The film was melted and quenched alone by the learned potential PET-MAD, with every mass set to 25 u, and four hydrogens on each face, which extra anions balance (two H₂O in an oxide). Restraints kept it within 21 Å, the anions apart, and each hydrogen on an anion near its face. That potential, with D3's dispersion, laid the sheet on the film and set the stack's height. Then r²SCAN+rVV10 relaxed its atoms for up to about eight steps at Γ, and r²SCAN at one other k-point lined up the sheet and the film's middle by the potentials at their atoms. The insulator's edges are medians over 6 cells of the glass alone, which PET-MAD quenched and r²SCAN relaxed. They are from PBE0 with 1/ε∞ of exact exchange, in one snapshot of PET-MAD's zero-point and 300 K vibrations. The sheet is cut from the 2H crystal, as r²SCAN+rVV10 relaxes that. Its edges are the free sheet's in HSE06, each moved as spin–orbit coupling moves r²SCAN's. The code is our DFT code, but for the crystal, the spin–orbit shifts and the glass's ε∞, which are VASP's.", "check_against_measurements": {"summary": "This method failed its check, against 20 barriers for holes by photoemission on MoS₂ and WS₂ of one or more layers. A change of insulator was 1.31 eV off (root mean square), where 0.5 was allowed and predicting no change gives 1.28. The values were 1.0 eV off, and the worst, one each of TiO₂ and ZnO, 2.5 eV. Three changes of channel on silica were 0.95 eV off, against 0.57. Six conduction edges by internal photoemission were from 0.4 eV too low to 1.4 eV too high. These figures are from before hydrogen was tethered to the anions in the melt. The channel's gap, which the barrier for electrons subtracts, is unchecked, as are the density, the permittivity and the bonds.", "properties": {}}, "caveats": ["The barriers rest on the dipoles of the film's faces, which the potential and the assumed amount of hydrogen set, and the standard errors leave that out. The potential feels no long-range field, and nothing keeps a film unpolarised. So a stack's barriers are for the film's middle, between faces whose own can differ by 2 eV. An insulator that is grown on a sheet may meet it quite differently, and its screening of the sheet's gap isn't included.", "A stack has a gap if r²SCAN gives it over 0.3 eV at its one k-point. The others are averaged in, and the mean is unsound if they are the majority.", "By our own rule, a cell is partly crystallised if its cations' strongest Bragg peak is over half a perfect crystal's. Glassy ones have 0.15 to 0.4 of it, and some lie between.", "The hybrid's gaps of these glasses can miss those of real films by about 2 eV either way. Silica's is 9.9 eV against a measured 8.9 (Afanas'ev and Stesmans, 2000).", "The quick quench leaves defects in some films, such as molecules of water, or silicon with under four anions."], "this_stack": {"electron_barrier_ev": 0.418, "hole_barrier_ev": 4.22, "r2scan_gap_at_one_k_point_ev": 1.282}, "mean_of_all_stacks": {"electron_barrier_ev": 0.126, "hole_barrier_ev": 4.515, "percent_with_a_gap": 87.5}, "partly_crystallised": false, "strongest_bragg_peak_of_the_cations": 0.286, "closest_pair_across_without_hydrogen": {"atoms": "Se–O", "angstrom": 3.09}, "hydrogens_on_no_anion": 0, "quench_ps": 15.0, "structure_from_learned_potential": {"lattice_angstrom": [[11.424, 0.0, 0.0], [-5.712, 9.894, 0.0], [0.0, 0.0, 26.724]], "sites_fractional": [["W", 0.1718, 0.6699, 0.0531], ["Se", 0.8375, 0.3359, 0.9906], ["Se", 0.8385, 0.3367, 0.1151], ["W", 0.338, 0.0026, 0.0537], ["Se", 0.0051, 0.6695, 0.9909], ["Se", 0.0047, 0.6692, 0.1154], ["W", 0.1716, 0.1696, 0.0532], ["Se", 0.8383, 0.8356, 0.9911], ["Se", 0.8384, 0.8358, 0.1159], ["W", 0.3386, 0.5039, 0.0529], ["Se", 0.0047, 0.169, 0.991], ["Se", 0.0045, 0.1704, 0.115], ["W", 0.5046, 0.8358, 0.0536], ["Se", 0.1717, 0.5034, 0.9906], ["Se", 0.1712, 0.5027, 0.1151], ["W", 0.505, 0.3367, 0.0537], ["Se", 0.1718, 0.0027, 0.9912], ["Se", 0.1711, 0.003, 0.1155], ["W", 0.6717, 0.6696, 0.0535], ["Se", 0.3387, 0.3363, 0.991], ["Se", 0.3387, 0.3378, 0.1147], ["W", 0.8382, 0.002, 0.0536], ["Se", 0.5057, 0.6703, 0.991], ["Se", 0.5047, 0.6694, 0.1156], ["W", 0.6717, 0.1699, 0.0535], ["Se", 0.339, 0.8369, 0.9911], ["Se", 0.338, 0.8359, 0.1157], ["W", 0.8382, 0.5027, 0.0531], ["Se", 0.5041, 0.17, 0.992], ["Se", 0.5053, 0.1699, 0.1158], ["W", 0.0047, 0.8358, 0.0533], ["Se", 0.6706, 0.5021, 0.9916], ["Se", 0.6723, 0.503, 0.1157], ["W", 0.0045, 0.3368, 0.0528], ["Se", 0.6721, 0.0019, 0.9919], ["Se", 0.6716, 0.003, 0.1158], ["Ta", 0.8804, 0.5069, 0.6336], ["P", 0.0555, 0.7124, 0.5122], ["O", 0.8163, 0.0714, 0.7281], ["O", 0.8716, 0.0656, 0.4246], ["O", 0.0649, 0.1159, 0.3735], ["O", 0.1759, 0.2796, 0.2953], ["O", 0.0493, 0.1351, 0.6728], ["O", 0.0074, 0.4832, 0.6828], ["P", 0.9958, 0.7857, 0.7027], ["Ta", 0.8577, 0.6696, 0.4203], ["O", 0.9154, 0.3995, 0.5887], ["O", 0.1928, 0.2029, 0.2111], ["O", 0.64, 0.3079, 0.2736], ["Ta", 0.0046, 0.0925, 0.6027], ["O", 0.2174, 0.4156, 0.513], ["O", 0.3133, 0.9989, 0.6078], ["O", 0.1873, 0.9216, 0.8004], ["Ta", 0.5592, 0.4295, 0.7841], ["O", 0.4582, 0.2592, 0.6288], ["O", 0.2273, 0.5769, 0.5774], ["O", 0.1217, 0.8563, 0.669], ["O", 0.6026, 0.268, 0.4603], ["O", 0.4111, 0.1053, 0.8296], ["O", 0.0309, 0.7424, 0.4586], ["O", 0.6011, 0.3598, 0.8514], ["O", 0.4591, 0.0089, 0.4506], ["O", 0.9671, 0.2277, 0.8066], ["O", 0.4091, 0.3936, 0.2559], ["O", 0.325, 0.1671, 0.2802], ["Ta", 0.3521, 0.159, 0.5762], ["O", 0.3656, 0.3213, 0.3573], ["O", 0.3869, 0.8195, 0.5844], ["O", 0.3567, 0.1283, 0.7219], ["O", 0.6014, 0.1082, 0.8954], ["Ta", 0.7179, 0.7251, 0.3218], ["O", 0.3027, 0.514, 0.3644], ["O", 0.7089, 0.7059, 0.5523], ["P", 0.7721, 0.2956, 0.2765], ["O", 0.1993, 0.5958, 0.7465], ["Ta", 0.5511, 0.2529, 0.6925], ["O", 0.8437, 0.3246, 0.2288], ["O", 0.3897, 0.604, 0.6959], ["O", 0.9047, 0.0513, 0.5368], ["O", 0.7111, 0.4751, 0.4073], ["O", 0.1078, 0.6856, 0.8361], ["O", 0.7333, 0.1611, 0.3036], ["P", 0.3757, 0.6855, 0.5673], ["O", 0.9476, 0.7401, 0.5435], ["O", 0.7866, 0.3011, 0.4026], ["O", 0.6727, 0.6624, 0.6648], ["O", 0.6169, 0.8825, 0.6656], ["O", 0.5365, 0.4102, 0.7158], ["O", 0.1136, 0.1105, 0.7762], ["P", 0.0796, 0.7744, 0.8049], ["Ta", 0.5978, 0.1763, 0.831], ["O", 0.4781, 0.663, 0.5962], ["O", 0.024, 0.3608, 0.3738], ["P", 0.6065, 0.736, 0.8106], ["O", 0.0486, 0.6557, 0.6091], ["O", 0.622, 0.5195, 0.3169], ["O", 0.8652, 0.4064, 0.3187], ["O", 0.5234, 0.7717, 0.8478], ["O", 0.3464, 0.7436, 0.3314], ["O", 0.4601, 0.7199, 0.4114], ["O", 0.8923, 0.6494, 0.6792], ["P", 0.4034, 0.6699, 0.356], ["O", 0.1581, 0.0914, 0.5819], ["P", 0.3153, 0.379, 0.4893], ["O", 0.7528, 0.5811, 0.794], ["Ta", 0.5598, 0.7096, 0.4646], ["P", 0.663, 0.3268, 0.4082], ["O", 0.6107, 0.9348, 0.2558], ["O", 0.828, 0.9191, 0.3492], ["O", 0.7335, 0.7581, 0.8434], ["O", 0.9562, 0.7877, 0.8274], ["O", 0.7691, 0.5753, 0.4907], ["O", 0.343, 0.2877, 0.5241], ["O", 0.5334, 0.6896, 0.3295], ["Ta", 0.0545, 0.4112, 0.5458], ["Ta", 0.6159, 0.9671, 0.7257], ["O", 0.0328, 0.569, 0.5137], ["O", 0.2713, 0.7378, 0.6709], ["O", 0.0968, 0.3491, 0.7253], ["O", 0.8527, 0.9237, 0.6192], ["O", 0.6117, 0.0461, 0.7931], ["O", 0.2403, 0.305, 0.4405], ["O", 0.8061, 0.3005, 0.8404], ["O", 0.4715, 0.1402, 0.5311], ["Ta", 0.2192, 0.8068, 0.6149], ["O", 0.751, 0.7694, 0.2594], ["O", 0.186, 0.8161, 0.5367], ["O", 0.6553, 0.83, 0.7671], ["O", 0.9633, 0.4319, 0.7724], ["O", 0.424, 0.8172, 0.7424], ["O", 0.7992, 0.6012, 0.8874], ["P", 0.9311, 0.993, 0.3914], ["O", 0.5719, 0.093, 0.6964], ["P", 0.0692, 0.4667, 0.7291], ["O", 0.9623, 0.5464, 0.396], ["O", 0.4517, 0.5037, 0.4753], ["P", 0.5406, 0.1173, 0.4852], ["O", 0.0565, 0.4424, 0.8575], ["O", 0.7239, 0.3601, 0.6656], ["O", 0.7664, 0.533, 0.5841], ["Ta", 0.2057, 0.3183, 0.3694], ["O", 0.5258, 0.5845, 0.8002], ["O", 0.3759, 0.3044, 0.7999], ["O", 0.8617, 0.7003, 0.3523], ["P", 0.9455, 0.3426, 0.8216], ["Ta", 0.0021, 0.1527, 0.7377], ["O", 0.6693, 0.1218, 0.5068], ["O", 0.0466, 0.2729, 0.5894], ["O", 0.417, 0.6967, 0.5121], ["O", 0.5596, 0.2578, 0.3671], ["Ta", 0.6655, 0.7729, 0.6239], ["Ta", 0.2849, 0.1157, 0.7832], ["O", 0.6711, 0.8902, 0.484], ["P", 0.7899, 0.6351, 0.5424], ["P", 0.2733, 0.259, 0.261], ["P", 0.9259, 0.4126, 0.3731], ["O", 0.6949, 0.6951, 0.4271], ["Ta", 0.5091, 0.3406, 0.309], ["P", 0.8091, 0.6719, 0.8403], ["O", 0.9404, 0.2811, 0.4979], ["O", 0.9484, 0.8905, 0.4221], ["O", 0.6116, 0.2845, 0.7656], ["P", 0.3349, 0.6892, 0.711], ["Ta", 0.8137, 0.0849, 0.4889], ["O", 0.9471, 0.8744, 0.7219], ["O", 0.0392, 0.7215, 0.75], ["H", 0.6613, 0.8882, 0.251], ["H", 0.531, 0.8734, 0.2748], ["H", 0.6889, 0.0741, 0.2834], ["H", 0.1142, 0.2139, 0.209], ["H", 0.6793, 0.4304, 0.8698], ["H", 0.5254, 0.8549, 0.8382], ["H", 0.6791, 0.1213, 0.914], ["H", 0.0786, 0.5391, 0.852]]}, "structure_after_r2scan": {"lattice_angstrom": [[11.424, 0.0, 0.0], [-5.712, 9.894, 0.0], [0.0, 0.0, 26.724]], "sites_fractional": [["W", 0.1852, 0.7017, 0.0532], ["Se", 0.851, 0.3679, 0.9904], ["Se", 0.8523, 0.3692, 0.1159], ["W", 0.3524, 0.0345, 0.0535], ["Se", 0.0183, 0.7007, 0.9904], ["Se", 0.0184, 0.7011, 0.1157], ["W", 0.1858, 0.2016, 0.0533], ["Se", 0.8514, 0.8671, 0.9908], ["Se", 0.8528, 0.8675, 0.1163], ["W", 0.352, 0.5351, 0.0533], ["Se", 0.0187, 0.2012, 0.991], ["Se", 0.0188, 0.2024, 0.1156], ["W", 0.5172, 0.8666, 0.054], ["Se", 0.1852, 0.5349, 0.9907], ["Se", 0.1848, 0.5348, 0.1157], ["W", 0.5183, 0.3683, 0.0542], ["Se", 0.1858, 0.0346, 0.9908], ["Se", 0.1848, 0.0333, 0.1152], ["W", 0.6851, 0.7016, 0.0539], ["Se", 0.3526, 0.3683, 0.991], ["Se", 0.3519, 0.3691, 0.1158], ["W", 0.8534, 0.0339, 0.0539], ["Se", 0.5188, 0.7015, 0.9911], ["Se", 0.5181, 0.7008, 0.1165], ["W", 0.6856, 0.2028, 0.054], ["Se", 0.3522, 0.8681, 0.9908], ["Se", 0.3512, 0.8676, 0.1162], ["W", 0.8517, 0.5345, 0.0532], ["Se", 0.5184, 0.203, 0.9917], ["Se", 0.5184, 0.2012, 0.1167], ["W", 0.0181, 0.867, 0.053], ["Se", 0.6834, 0.5341, 0.9917], ["Se", 0.686, 0.5351, 0.1164], ["W", 0.0178, 0.3684, 0.0531], ["Se", 0.6862, 0.034, 0.993], ["Se", 0.6856, 0.0346, 0.1162], ["Ta", 0.8776, 0.4956, 0.6324], ["P", 0.0548, 0.703, 0.5111], ["O", 0.8118, 0.0664, 0.7292], ["O", 0.8746, 0.0588, 0.4245], ["O", 0.0638, 0.1048, 0.3722], ["O", 0.1764, 0.275, 0.2953], ["O", 0.0435, 0.1338, 0.6738], ["O", 0.0053, 0.477, 0.6823], ["P", 0.9968, 0.7738, 0.7013], ["Ta", 0.8593, 0.6606, 0.4182], ["O", 0.9146, 0.389, 0.5879], ["O", 0.1958, 0.1979, 0.2105], ["O", 0.6357, 0.2941, 0.2731], ["Ta", 0.0039, 0.0877, 0.6042], ["O", 0.2236, 0.4143, 0.5145], ["O", 0.3069, 0.9841, 0.6057], ["O", 0.1831, 0.9144, 0.7963], ["Ta", 0.5542, 0.4246, 0.7816], ["O", 0.4563, 0.2467, 0.6267], ["O", 0.2285, 0.5814, 0.5761], ["O", 0.1255, 0.8399, 0.6686], ["O", 0.5986, 0.2594, 0.4603], ["O", 0.4043, 0.1026, 0.8274], ["O", 0.0315, 0.7344, 0.4576], ["O", 0.5943, 0.3549, 0.8489], ["O", 0.4681, 0.0011, 0.4476], ["O", 0.9611, 0.2251, 0.8069], ["O", 0.4095, 0.3893, 0.2563], ["O", 0.3253, 0.1634, 0.2802], ["Ta", 0.3485, 0.1459, 0.5752], ["O", 0.3658, 0.315, 0.3583], ["O", 0.3967, 0.8198, 0.5829], ["O", 0.3514, 0.1236, 0.7196], ["O", 0.589, 0.0972, 0.8936], ["Ta", 0.7121, 0.7139, 0.3213], ["O", 0.296, 0.5041, 0.3656], ["O", 0.7117, 0.7021, 0.5534], ["P", 0.764, 0.2753, 0.2782], ["O", 0.1969, 0.5922, 0.7463], ["Ta", 0.5481, 0.2444, 0.6923], ["O", 0.8344, 0.2919, 0.2311], ["O", 0.394, 0.5959, 0.7016], ["O", 0.9017, 0.0469, 0.538], ["O", 0.7067, 0.4676, 0.4076], ["O", 0.108, 0.6826, 0.8355], ["O", 0.7205, 0.1465, 0.3099], ["P", 0.3806, 0.683, 0.5672], ["O", 0.95, 0.7345, 0.5429], ["O", 0.784, 0.295, 0.4035], ["O", 0.6755, 0.6583, 0.6661], ["O", 0.6151, 0.8746, 0.6671], ["O", 0.5348, 0.4052, 0.713], ["O", 0.1049, 0.1023, 0.7769], ["P", 0.0771, 0.768, 0.8036], ["Ta", 0.5917, 0.1715, 0.8319], ["O", 0.4757, 0.654, 0.5984], ["O", 0.019, 0.3531, 0.3741], ["P", 0.6031, 0.7295, 0.812], ["O", 0.0455, 0.6453, 0.6072], ["O", 0.6216, 0.5091, 0.3162], ["O", 0.858, 0.3939, 0.3185], ["O", 0.5214, 0.7639, 0.8501], ["O", 0.3407, 0.7326, 0.3331], ["O", 0.4554, 0.7097, 0.4122], ["O", 0.8909, 0.6391, 0.6772], ["P", 0.3984, 0.6582, 0.3572], ["O", 0.156, 0.0842, 0.5835], ["P", 0.3148, 0.3707, 0.4891], ["O", 0.7482, 0.5765, 0.7907], ["Ta", 0.5606, 0.6998, 0.4634], ["P", 0.6592, 0.3195, 0.4082], ["O", 0.5739, 0.9183, 0.2686], ["O", 0.824, 0.9095, 0.3491], ["O", 0.7319, 0.751, 0.843], ["O", 0.9528, 0.7809, 0.825], ["O", 0.7694, 0.5749, 0.4898], ["O", 0.3412, 0.2776, 0.5231], ["O", 0.5269, 0.6757, 0.3307], ["Ta", 0.0546, 0.4039, 0.5444], ["Ta", 0.6122, 0.9616, 0.7271], ["O", 0.0282, 0.558, 0.5123], ["O", 0.2752, 0.7209, 0.668], ["O", 0.0951, 0.3462, 0.7263], ["O", 0.8514, 0.9182, 0.6198], ["O", 0.6071, 0.0434, 0.7924], ["O", 0.2344, 0.2959, 0.4414], ["O", 0.799, 0.2986, 0.8388], ["O", 0.465, 0.1227, 0.529], ["Ta", 0.2195, 0.7911, 0.6131], ["O", 0.7408, 0.7577, 0.259], ["O", 0.1875, 0.8043, 0.5348], ["O", 0.6496, 0.8239, 0.7684], ["O", 0.9602, 0.4299, 0.7722], ["O", 0.4185, 0.8129, 0.742], ["O", 0.7969, 0.5887, 0.8837], ["P", 0.9293, 0.9833, 0.3904], ["O", 0.5685, 0.0852, 0.6953], ["P", 0.0664, 0.463, 0.7294], ["O", 0.957, 0.5395, 0.3943], ["O", 0.4517, 0.4935, 0.4739], ["P", 0.5411, 0.108, 0.4839], ["O", 0.0492, 0.4378, 0.8583], ["O", 0.7208, 0.3505, 0.6642], ["O", 0.7669, 0.5257, 0.5824], ["Ta", 0.2054, 0.3079, 0.369], ["O", 0.522, 0.5785, 0.801], ["O", 0.3691, 0.301, 0.7954], ["O", 0.8598, 0.6927, 0.3509], ["P", 0.9395, 0.3403, 0.8219], ["Ta", 0.9975, 0.1504, 0.7396], ["O", 0.6717, 0.1173, 0.5063], ["O", 0.0498, 0.2686, 0.5885], ["O", 0.4234, 0.6892, 0.5127], ["O", 0.5567, 0.2495, 0.3672], ["Ta", 0.6649, 0.7669, 0.6254], ["Ta", 0.2801, 0.1109, 0.7812], ["O", 0.6739, 0.8816, 0.4824], ["P", 0.7919, 0.6314, 0.5421], ["P", 0.2733, 0.255, 0.2601], ["P", 0.9208, 0.4035, 0.3723], ["O", 0.692, 0.6852, 0.4244], ["Ta", 0.5078, 0.3299, 0.3076], ["P", 0.8063, 0.6638, 0.8379], ["O", 0.9442, 0.2748, 0.4969], ["O", 0.9468, 0.8806, 0.4213], ["O", 0.6055, 0.2774, 0.764], ["P", 0.3354, 0.6809, 0.7121], ["Ta", 0.813, 0.0759, 0.4883], ["O", 0.9507, 0.8659, 0.7188], ["O", 0.034, 0.708, 0.7494], ["H", 0.6098, 0.8607, 0.2593], ["H", 0.4913, 0.8608, 0.2875], ["H", 0.6662, 0.0548, 0.2923], ["H", 0.1224, 0.2152, 0.2032], ["H", 0.67, 0.4266, 0.8684], ["H", 0.5219, 0.8473, 0.8423], ["H", 0.6342, 0.0775, 0.9205], ["H", 0.0733, 0.5353, 0.8537]]}, "definitions": "The barrier for holes is the channel's valence edge less the insulator's, and that for electrons is the insulator's conduction edge less the channel's. By our own rule, the glass's valence edge passes over one filled level for every 20 anions, which in oxides usually puts it 0.2 to 0.7 eV under the highest, and with nitrogen can put it further. Its conduction edge passes over up to as many empty levels that are spread over fewer than ten atoms.", "run_times": ["r²SCAN and HSE06 on the channel in our DFT code, 2 runs (3 to 12 atoms): 24 to 45 s each on 16 vCPUs (AMD EPYC, Intel Xeon).", "melt, quench and vibrations of the glass with PET-MAD, 6 runs (105 atoms): 805 to 1,474 s each on 4 vCPUs (AMD EPYC, Intel Xeon).", "r²SCAN relaxation of the glass in our DFT code, 6 runs (105 atoms): 225 to 546 s each on 16 vCPUs (AMD EPYC, Intel Xeon).", "levels of the glass in our DFT code, once with HSE06 and twice with dielectric-dependent PBE0, 6 runs (105 atoms): 241 to 330 s each on 16 vCPUs (AMD EPYC).", "melt and quench of the film with PET-MAD, 16 runs (138 atoms): 1,509 to 2,746 s each on 4 vCPUs (AMD EPYC).", "relaxation of the sheet on the film with PET-MAD and D3, 16 runs (174 atoms): 357 to 805 s each on 4 vCPUs (AMD EPYC, Intel Xeon).", "r²SCAN+rVV10 relaxation of the stack in our DFT code, 16 runs (174 atoms): 94 to 498 s each on 16 vCPUs (AMD EPYC, Intel Xeon)."]}